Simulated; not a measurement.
{"material": "amorphous SiO₂/largely crystalline HfO₂ with an oxide layer of Ge, at 10.9×10¹⁴ cations/cm²", "family": "thinner and thicker dipole layers between amorphous silica and largely crystalline hafnia", "design": {"dopant": "Ge", "codopant": null, "share": 50, "cations": 12}, "added_cations_1e14_per_cm2": {"Ge": 10.88}, "method": "Learned potentials made this structure. NEP89 quenched the two films, and PET-MAD relaxed them, and then, with every mass set to 25 u, melted the middle of the stack at 5000 K, held it at 3200 K for 4.5 ps, cooled it to 1400 K in 9 ps and then to 100 K, and relaxed it. r²SCAN at 500 eV (PAW, Γ point, dipole correction) then relaxed it for up to 12 steps, towards 0.12 eV/Å. Atoms tagged 0 stayed where the potentials put them, and those tagged 2 moved as one body. The undoped stacks' and crystalline oxides' values were calculated beforehand in the DFT code, with the same PAW files. A threshold shift is the vacuum step of a blank, which is the same stack with a layer of HfO₂, less this stack's. The blank's layer has as many cations as this one. What HSE06 adds to the blank is taken from a blank with eight. No cell was tested for whether bonds still join the silica to the hafnia.", "check_against_measurements": "At this dose the method failed its check. With La, Al and Y, mean shifts from the blank were 0.37 V off, where predicting no shift gives 0.29, though the three came out in the measured order. From the stack with no layer, which wasn't the check's zero, they were 0.20 V off. The measured values were interpolated or scaled from other doses, and the other elements and quantities are unchecked at this one. No measured shift was compared for Ge.", "limits": "There is no silicon channel, gate metal or fixed charge, and the layer was put at the interface by hand. The potentials have no explicit long-range electrostatics. PET-MAD's energies favour large dipoles more than r²SCAN's do, so it probably exaggerates differences between layers. The slab's free faces can set its gap. The melt's height is fixed by an assumed volume for each oxide, which the added thickness mostly repeats.", "note": "This is one small glass. Its step scatters from glass to glass by 0.6 to 1.2 V, depending on the layer, so only the mean of many is a prediction. A state's shares are as the DFT code divides it among the atoms, and another division would give other shares.", "zero_of_the_shifts": "The blank only adds HfO₂ to HfO₂, which should shift nothing, yet its vacuum step lies 0.41 ± 0.05 V from that of the stack with no layer, for an unknown cause. So the zero of these shifts is unsure by about that much, and those from the blank were mostly more negative than the measured ones. This layer's mean shift is negative from the blank and positive from the stack with no layer, so the calculation doesn't show which way it moves a threshold.", "threshold_shift_of_all_cells_V": {"mean": -0.323, "standard_error": 0.074, "cells": 127, "mean_from_the_stack_with_no_layer": 0.088}, "r2SCAN": {"vacuum_step_hafnia_less_silica_eV": -1.349, "slab_gap_eV": 3.291, "highest_filled_state_shares": {"O": 0.95, "Si": 0.0, "Hf": 0.04, "Ge": 0.01}, "lowest_empty_state_shares": {"O": 0.61, "Si": 0.01, "Hf": 0.04, "Ge": 0.34}, "threshold_shift_V": 0.113, "largest_force_left_eV_per_angstrom": 0.11, "dopants": {"Ge": {"effective_coordination_number": 3.98, "oxygen_bond_angstrom": 1.759, "share_of_its_oxygens_on_Si": 0.09, "share_of_its_oxygens_on_Hf": 0.56}}, "Si_O_Si_bridges": 46, "oxygens_on_one_Si": 4, "O_O_bonds": 0}, "structure_from_the_learned_potentials": {"cell_angstrom": [10.5, 10.5, 31.0], "elements": "O Si O O Si Si O O O O O Si O Si O Si O O Si O O O O Si Si O Si O Si O Si O O O Si Si O O Si O O O Si O Si O Si Si Si O O O Si Si O O O Si O O O O O O O Si O O O O O O O O O Hf Hf O O O O O O O O Hf O O O O O O O Hf O O O O O O Hf Hf O O O O Hf O Hf Hf O O O Hf Hf O O O O Hf O O O Hf O Hf O O O Hf Hf Hf O Hf O Hf O Hf Hf Hf Hf O O Hf O O O Ge O O O Ge Ge O O O O O O Ge O O O Ge O Ge Ge Ge O O Ge O Ge O O O O O Ge Ge", "tags": "100000110010011000101101101111001010101110010001001100001110001000001010212211122222122112221212211112211111122111121221112122222222221111221111111111111111111111111111111111111111", "positions_angstrom": [[8.406, 9.39, 9.876], [5.124, 1.172, 6.495], [5.323, 3.706, 8.833], [8.865, 1.651, 6.198], [7.66, 2.62, 6.717], [10.136, 1.412, 7.168], [8.028, 1.844, 12.533], [3.927, 0.393, 10.715], [8.237, 4.099, 6.464], [4.528, 6.225, 8.839], [10.13, 9.17, 12.033], [8.641, 9.618, 8.325], [7.549, 8.554, 5.473], [3.884, 1.136, 12.159], [3.136, 2.554, 11.979], [0.167, 6.698, 8.859], [8.772, 8.165, 7.623], [3.753, 8.69, 9.3], [2.946, 10.044, 9.709], [9.89, 0.076, 8.046], [9.055, 3.426, 10.694], [2.2, 2.616, 14.575], [0.75, 8.021, 8.063], [9.717, 7.622, 11.754], [0.361, 10.497, 11.445], [2.434, 0.303, 8.358], [7.304, 8.743, 10.874], [8.088, 7.616, 11.729], [2.291, 3.718, 11.222], [3.313, 4.46, 10.241], [5.025, 7.752, 8.883], [9.002, 6.321, 5.654], [6.368, 1.773, 10.491], [10.246, 2.674, 8.196], [8.542, 3.388, 12.265], [6.013, 2.256, 9.03], [10.055, 1.016, 10.453], [3.163, 4.462, 7.435], [10.193, 2.545, 9.878], [1.624, 4.745, 12.274], [2.007, 9.908, 20.93], [3.552, 1.296, 6.114], [1.809, 5.321, 7.133], [0.636, 0.972, 12.733], [9.44, 5.14, 6.682], [1.423, 5.681, 8.686], [2.34, 0.419, 6.749], [0.402, 5.146, 13.272], [8.935, 7.883, 6.014], [7.305, 10.165, 7.6], [1.629, 9.864, 10.644], [9.769, 3.948, 13.184], [4.047, 4.688, 8.827], [1.264, 8.144, 6.513], [5.156, 1.198, 8.133], [0.493, 4.634, 6.413], [6.137, 8.031, 10.032], [6.729, 1.095, 11.907], [6.868, 9.987, 11.81], [9.471, 5.82, 8.16], [0.996, 1.225, 6.343], [10.416, 8.448, 5.61], [10.22, 6.564, 12.845], [2.024, 6.709, 6.267], [6.22, 2.295, 6.005], [6.49, 9.203, 6.552], [7.465, 2.416, 8.321], [5.609, 8.139, 7.407], [10.314, 7.11, 10.344], [2.268, 9.375, 6.226], [1.152, 3.047, 10.317], [5.518, 10.246, 5.817], [4.378, 5.021, 25.477], [0.473, 4.907, 21.922], [6.863, 10.27, 23.709], [8.338, 3.27, 25.096], [8.83, 8.29, 18.727], [4.963, 9.021, 14.229], [5.966, 10.022, 16.596], [1.613, 3.267, 23.711], [4.381, 8.519, 25.474], [6.86, 3.271, 23.714], [9.585, 3.279, 23.509], [4.381, 1.52, 25.474], [0.399, 4.886, 17.57], [5.748, 5.021, 24.004], [4.338, 10.272, 23.517], [8.342, 5.252, 21.395], [4.842, 4.057, 14.434], [1.613, 6.767, 23.713], [1.938, 1.515, 25.524], [9.633, 1.522, 25.463], [8.315, 6.573, 17.773], [0.5, 5.017, 23.996], [0.25, 8.469, 21.94], [7.192, 8.521, 25.525], [1.938, 5.015, 25.526], [0.392, 1.655, 21.871], [2.583, 7.225, 21.039], [5.536, 1.285, 21.845], [1.621, 3.362, 21.201], [0.503, 8.516, 23.993], [4.334, 6.772, 23.518], [5.047, 8.564, 21.795], [2.697, 8.653, 18.677], [10.042, 3.37, 20.002], [6.737, 0.863, 20.036], [5.568, 5.072, 21.895], [4.399, 6.717, 21.344], [0.503, 1.516, 23.993], [7.194, 1.519, 25.524], [0.144, 9.581, 19.263], [1.816, 3.209, 19.111], [10.28, 10.322, 21.232], [4.816, 3.25, 21.281], [1.938, 8.518, 25.524], [3.085, 1.912, 21.48], [6.862, 6.77, 23.714], [1.616, 10.268, 23.708], [1.524, 9.807, 17.339], [5.376, 1.359, 12.754], [7.275, 1.438, 18.257], [9.631, 5.022, 25.47], [8.705, 3.415, 21.481], [9.633, 8.518, 25.465], [8.339, 6.768, 25.097], [4.333, 3.275, 23.519], [9.586, 6.771, 23.508], [7.191, 5.02, 25.527], [3.084, 3.266, 25.103], [8.339, 10.268, 25.094], [5.75, 1.519, 24.002], [9.589, 10.271, 23.508], [3.085, 10.266, 25.1], [8.506, 8.047, 20.646], [4.987, 9.014, 18.294], [0.282, 7.08, 19.636], [1.36, 6.184, 16.517], [3.085, 6.766, 25.103], [5.751, 8.52, 24.002], [3.85, 10.458, 21.489], [8.568, 3.703, 17.517], [0.761, 7.991, 16.787], [9.738, 6.69, 21.373], [3.226, 4.537, 21.096], [10.248, 1.855, 17.577], [3.478, 3.439, 16.887], [7.625, 5.135, 17.124], [6.992, 2.866, 20.682], [5.618, 7.409, 16.618], [7.555, 4.974, 15.368], [6.38, 4.843, 14.073], [1.68, 0.977, 14.121], [0.985, 5.428, 14.743], [7.624, 8.647, 14.956], [2.56, 0.927, 17.997], [4.642, 2.696, 19.327], [4.804, 10.432, 19.691], [8.093, 1.187, 15.641], [0.138, 3.4, 18.36], [6.912, 9.188, 18.895], [5.902, 6.51, 13.797], [8.488, 0.543, 20.839], [3.259, 2.443, 18.323], [7.205, 4.289, 12.63], [3.797, 2.917, 15.258], [1.602, 8.298, 20.046], [6.062, 7.827, 14.905], [3.254, 6.052, 17.009], [3.538, 9.437, 16.599], [8.508, 1.938, 17.188], [4.71, 1.444, 15.424], [7.707, 9.997, 16.102], [1.218, 0.065, 15.481], [5.972, 4.816, 17.685], [4.905, 7.041, 19.166], [8.965, 9.708, 17.226], [3.159, 0.288, 13.379], [4.834, 6.124, 17.639], [4.545, 10.232, 15.42]]}, "structure_after_r2SCAN": {"cell_angstrom": [10.5, 10.5, 31.0], "elements": "O Si O O Si Si O O O O O Si O Si O Si O O Si O O O O Si Si O Si O Si O Si O O O Si Si O O Si O O O Si O Si O Si Si Si O O O Si Si O O O Si O O O O O O O Si O O O O O O O O O Hf Hf O O O O O O O O Hf O O O O O O O Hf O O O O O O Hf Hf O O O O Hf O Hf Hf O O O Hf Hf O O O O Hf O O O Hf O Hf O O O Hf Hf Hf O Hf O Hf O Hf Hf Hf Hf O O Hf O O O Ge O O O Ge Ge O O O O O O Ge O O O Ge O Ge Ge Ge O O Ge O Ge O O O O O Ge Ge", "tags": "100000110010011000101101101111001010101110010001001100001110001000001010212211122222122112221212211112211111122111121221112122222222221111221111111111111111111111111111111111111111", "positions_angstrom": [[8.406, 9.383, 9.874], [5.124, 1.172, 6.495], [5.323, 3.706, 8.833], [8.865, 1.651, 6.198], [7.66, 2.62, 6.717], [10.136, 1.412, 7.168], [8.064, 1.765, 12.484], [3.921, 0.411, 10.678], [8.237, 4.099, 6.464], [4.528, 6.225, 8.839], [10.144, 9.122, 12.044], [8.641, 9.618, 8.325], [7.549, 8.554, 5.473], [3.9, 1.112, 12.137], [3.158, 2.538, 12.002], [0.167, 6.698, 8.859], [8.772, 8.165, 7.623], [3.753, 8.69, 9.3], [2.944, 10.035, 9.702], [9.89, 0.076, 8.046], [9.092, 3.379, 10.637], [2.251, 2.43, 14.622], [0.75, 8.021, 8.063], [9.714, 7.581, 11.762], [0.372, 10.445, 11.442], [2.434, 0.303, 8.358], [7.309, 8.716, 10.862], [8.089, 7.586, 11.712], [2.306, 3.668, 11.207], [3.317, 4.436, 10.234], [5.025, 7.752, 8.883], [9.002, 6.321, 5.654], [6.377, 1.74, 10.474], [10.246, 2.674, 8.196], [8.545, 3.308, 12.184], [6.013, 2.256, 9.03], [10.074, 0.969, 10.451], [3.163, 4.462, 7.435], [10.234, 2.491, 9.865], [1.588, 4.697, 12.213], [2.107, 9.479, 20.824], [3.552, 1.296, 6.114], [1.809, 5.321, 7.133], [0.678, 0.912, 12.722], [9.44, 5.14, 6.682], [1.423, 5.681, 8.686], [2.34, 0.419, 6.749], [0.369, 5.063, 13.221], [8.935, 7.883, 6.014], [7.305, 10.165, 7.6], [1.635, 9.817, 10.633], [9.741, 3.872, 13.124], [4.047, 4.688, 8.827], [1.264, 8.144, 6.513], [5.156, 1.198, 8.133], [0.493, 4.634, 6.413], [6.138, 8.01, 10.025], [6.736, 1.052, 11.885], [6.851, 9.947, 11.798], [9.471, 5.82, 8.16], [0.996, 1.225, 6.343], [10.416, 8.448, 5.61], [10.203, 6.496, 12.83], [2.024, 6.709, 6.267], [6.22, 2.295, 6.005], [6.49, 9.203, 6.552], [7.465, 2.416, 8.321], [5.609, 8.139, 7.407], [10.311, 7.096, 10.342], [2.268, 9.375, 6.226], [1.211, 2.947, 10.287], [5.518, 10.246, 5.817], [4.447, 4.6, 25.336], [0.555, 4.489, 21.774], [6.931, 9.849, 23.569], [8.406, 2.849, 24.956], [8.957, 7.945, 18.556], [5.043, 8.88, 14.084], [6.049, 9.75, 16.481], [1.681, 2.846, 23.57], [4.449, 8.098, 25.333], [6.928, 2.85, 23.573], [9.654, 2.858, 23.368], [4.449, 1.099, 25.334], [0.529, 4.561, 17.511], [5.816, 4.6, 23.863], [4.406, 9.851, 23.376], [8.443, 4.832, 21.282], [4.876, 3.875, 14.381], [1.681, 6.346, 23.572], [2.007, 1.094, 25.384], [9.701, 1.101, 25.322], [8.442, 6.259, 17.564], [0.568, 4.596, 23.855], [0.32, 8.051, 21.798], [7.261, 8.1, 25.384], [2.006, 4.594, 25.385], [0.452, 1.256, 21.728], [2.658, 6.777, 20.85], [5.64, 0.861, 21.713], [1.737, 2.954, 21.098], [0.571, 8.095, 23.853], [4.403, 6.351, 23.378], [5.09, 8.144, 21.624], [2.799, 8.311, 18.532], [10.106, 2.962, 19.835], [6.85, 0.486, 19.869], [5.67, 4.668, 21.755], [4.473, 6.284, 21.185], [0.571, 1.095, 23.852], [7.262, 1.098, 25.383], [0.238, 9.25, 19.12], [1.931, 2.839, 19.019], [10.376, 9.915, 21.102], [4.941, 2.839, 21.168], [2.007, 8.097, 25.384], [3.19, 1.498, 21.342], [6.93, 6.349, 23.574], [1.684, 9.846, 23.567], [1.609, 9.509, 17.236], [5.392, 1.342, 12.73], [7.447, 1.111, 18.124], [9.7, 4.601, 25.329], [8.82, 3.006, 21.348], [9.701, 8.097, 25.324], [8.407, 6.347, 24.957], [4.401, 2.854, 23.378], [9.654, 6.35, 23.368], [7.259, 4.599, 25.386], [3.152, 2.845, 24.962], [8.407, 9.847, 24.954], [5.818, 1.098, 23.862], [9.657, 9.85, 23.368], [3.154, 9.845, 24.96], [8.579, 7.594, 20.453], [5.089, 8.648, 18.144], [0.371, 6.726, 19.459], [1.405, 5.925, 16.461], [3.153, 6.345, 24.962], [5.819, 8.099, 23.862], [3.96, 10.044, 21.336], [8.658, 3.415, 17.239], [0.78, 7.721, 16.718], [9.822, 6.285, 21.208], [3.337, 4.128, 20.975], [10.36, 1.555, 17.387], [3.603, 3.218, 16.876], [7.722, 4.854, 16.889], [7.099, 2.456, 20.574], [5.703, 7.128, 16.436], [7.628, 4.84, 15.132], [6.372, 4.683, 13.925], [1.724, 0.815, 14.108], [0.955, 5.256, 14.693], [7.682, 8.389, 14.794], [2.669, 0.618, 17.87], [4.792, 2.31, 19.214], [4.918, 10.058, 19.544], [8.18, 0.879, 15.479], [0.283, 3.047, 18.235], [7.006, 8.802, 18.718], [5.857, 6.327, 13.62], [8.578, 0.092, 20.667], [3.391, 2.113, 18.229], [7.172, 4.166, 12.458], [3.878, 2.717, 15.234], [1.713, 7.907, 19.893], [6.095, 7.626, 14.731], [3.343, 5.803, 16.726], [3.606, 9.149, 16.445], [8.618, 1.653, 17.004], [4.779, 1.235, 15.41], [7.791, 9.704, 15.974], [1.255, -0.19, 15.393], [6.064, 4.509, 17.414], [4.975, 6.649, 18.968], [9.052, 9.391, 17.082], [3.203, 0.198, 13.316], [4.908, 5.8, 17.402], [4.622, 10.022, 15.338]]}, "run_times": ["melt and quench of 2 cells with the learned potential PET-MAD, 64 runs (180 atoms): 3,212 to 9,440 s each on 4 vCPUs (AMD EPYC, Intel Xeon).", "r²SCAN relaxation, 128 runs (180 atoms): 86 to 940 s each on 16 vCPUs (AMD EPYC, Intel Xeon).", "HSE06 single point, 4 runs (180 atoms): 495 to 1,134 s each on 16 vCPUs (AMD EPYC)."]}